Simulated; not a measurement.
{"formula": "CoScF5", "space_group": "C2/c", "property": "refractive index and optical absorption", "method": {"name": "r²SCAN+U by independent particles, moved to HSE06's gap, without excitons, local fields, phonons or spin–orbit coupling", "program": "dft", "known_error": "We have no test on magnets, and in our tests on 54 other crystals with direct gaps over 1.2 eV, it missed the refractive index measured below the gap by 3% on average."}, "notes": ["In a magnet one shift for all transitions is crude, and those within an ion's own shell, which colour many such crystals, are missing.", "The onsets share the error of HSE06's gap. In our tests on 44 magnetic insulators of 3d metals, HSE06 missed the measured gap, mostly an edge of absorption, by 0.7 eV on average, and was usually too wide.", "Coordinates of k are in the reciprocal axes of the conventional cell.", "The remaining notes are on the crystal's structure and ground state.", "In our tests on five chlorides and bromides, the gap in r²SCAN with a U was up to 1.5 eV too narrow. We have tested no fluoride, whose gap may be several eV too narrow.", "r²SCAN+U can choose the wrong magnetic order, or give one to a crystal that really has none."], "structure": {"cell": {"a": 8.688, "b": 6.324, "c": 7.676, "beta": 116.09}, "sites": [["Co", "4e", 0, 0.4715, 0.25], ["Sc", "4a", 0, 0, 0], ["F", "4e", 0, 0.1194, 0.25], ["F", "8f", 0.0312, 0.3037, 0.9512], ["F", "8f", 0.2492, 0.4512, 0.361]], "relaxed_in": "r²SCAN+U (U = 2.3 eV on Co)", "starting_structure": "a calculated one from the Alexandria database"}, "values": {"refractive_index_at_long_wavelengths": 1.5, "electronic_permittivity": 2.27, "refractive_index_at_589_nm": 1.52, "refractive_index_at_589_nm_by_polarisation": {"at 4° from c": 1.48, "along b": 1.53, "nearly perpendicular to the bc plane": 1.54}, "birefringence_at_long_wavelengths": 0.052, "birefringence_at_589_nm": 0.056, "abbe_number": 63, "onset_of_direct_absorption_at_1_per_μm_eV": 5.86, "onset_above_band_gap_eV": 0.52, "onset_of_direct_absorption_at_10_per_μm_eV": 6.73, "direct_absorption_at_589_nm_per_μm": 0, "efficiency_of_an_ideal_solar_cell_0.5_μm_thick_by_direct_absorption_percent": 0.0}, "ground_state": {"method": "r²SCAN+U", "program": "dft", "energy_above_hull_meV_per_atom": 82, "magnetic_order": "antiferromagnetic"}, "notes_on_the_results": {"notes": ["Every transition is moved up by 1.15 eV, which makes the least direct gap 5.35 eV, as in HSE06. That is also its band gap, to within 0.02 eV.", "The transition across r²SCAN+U's least direct gap, at the zone-boundary point k = (1, 0, 0), is forbidden or nearly so: its Kane energy 2|p|²/m is under 0.01 eV. No transition at that point up to 3.0 eV higher has a mean Kane energy of 1 eV.", "Direct absorption that is under 1 per μm, but can still matter in a thick piece, begins at the least direct gap of 5.35 eV.", "Some polarisation reaches 1 per μm at 5.72 eV, and each has done so by 6.32 eV. But they don't all reach it at once until 6.52 eV.", "Up to 12 eV, the mean ε₂, smoothed by 0.1 eV, has peaks of 0.42 at 6.8 eV, 1.0 at 8.2 eV, 2.3 at 9.3 eV and 2.4 at 10.1 eV."]}, "run_times": {"this_property": ["HSE06 single point with band energies (14 atoms, 45 k-points, bands at 5 k-points, spin-polarised): 61 s on 16 vCPUs (AMD EPYC).", "r²SCAN+U single point with independent-particle optics (14 atoms, 245 k-points, 125 bands, k·p interpolation between the k-points, spin-polarised): 82 s on 16 vCPUs (AMD EPYC).", "r²SCAN+U single point with independent-particle optics (14 atoms, 245 k-points, 1 k-point for the optics, 45 empty bands, spin-polarised): 72 s on 16 vCPUs (AMD EPYC).", "Together these used 57 vCPU-minutes."]}}